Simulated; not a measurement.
{"formula": "KTaCl2F4", "space_group": "P4_2/mcm", "property": "relaxed structure and formation energy", "method": {"name": "r²SCAN", "program": "dft", "known_error": "On oxides and halides in our tests, it missed measured formation enthalpies by 0.07 eV per atom and volumes by 1% on average. Its competing phases and elements may have used any of our builds. Put on one zero, their energies agreed within 0.13 meV per atom in nine of ten, but about one magnetic run in fifty ended in another state."}, "notes": ["A learned potential took the relaxation's first steps, and DFT finished it. No distortion of lower symmetry was looked for, except any that an order of spins or orbitals brings, so the crystal may be unstable against one.", "The values with spin–orbit coupling rest on a further run, with no atom moved. All the others leave it out.", "The hull is built from a list of measured and predicted phases of these elements, in the same method. Most of those were relaxed by a learned potential and then loosely by DFT, which in a few left the potential's cell as it was.", "In our tests the cohesive energies of 22 transition metals missed by 0.4 eV per atom on average, and a compound carries its elements' errors in proportion.", "The formation energy is relative to bcc K, bcc Ta, Cl₂ molecules and F₂ molecules.", "Our list of phases has no other structure of this formula, so none was compared.", "The gap of a halide in r²SCAN is typically 25 to 35% too narrow, by our tests.", "With spin–orbit coupling a gap in r²SCAN is usually too narrow, so it needn't be nearer the real one than the gap without."], "values": {"formation_energy_eV_per_atom": -2.925, "energy_above_hull_meV_per_atom": 18, "cohesive_energy_eV_per_atom": 4.79, "band_gap_eV": 4.73, "gap_is_direct": false, "least_direct_gap_eV": 4.77, "density_g_per_cm3": 3.53, "volume_Å3_per_atom": 21.55, "magnetic_order": "none", "formation_energy_with_spin_orbit_eV_per_atom": -2.924, "band_gap_with_spin_orbit_eV": 4.62, "least_direct_gap_with_spin_orbit_eV": 4.68, "dimensions_of_bonding": 3, "is_polar": false, "nearest_neighbours_Å": {"Ta–F": 1.9, "Ta–Cl": 2.37, "K–F": 3.0}, "neighbours": {"K": "4 F at 3.00 Å and 4 Cl at 3.11 Å [KF₄Cl₄ triangular dodecahedron]", "Ta": "4 F at 1.90 Å and 2 Cl at 2.37 Å [TaF₄Cl₂ octahedron]", "Cl": "1 Ta at 2.37 Å and 2 K at 3.11 Å", "F": "1 Ta at 1.90 Å and 1 K at 3.00 Å"}, "lowest_mixture_of_other_formulas": [{"formula": "KTaF6", "space_group": "P4_2/mcm", "share_of_atoms": 0.667, "formation_energy_eV_per_atom": -3.513, "structure_is_from": "the Materials Project"}, {"formula": "KTaCl6", "space_group": "C2/c", "share_of_atoms": 0.333, "formation_energy_eV_per_atom": -1.804, "structure_is_from": "the Materials Project"}], "energy_above_that_mixture_meV_per_atom": 18}, "structure": {"cell": {"a": 5.742, "c": 10.461}, "sites": [["K", "2b", 0, 0, 0.25], ["Ta", "2c", 0.5, 0.5, 0], ["Cl", "4i", 0.2083, 0.2083, 0], ["F", "8o", 0.3341, 0.3341, 0.3718]], "relaxed_in": "r²SCAN", "before_relaxation": {"source": "a calculated one, made by putting other elements into a structure from the Materials Project or the Crystallography Open Database and relaxing it with the learned potential PET-OMat", "space_group": "P4_2/mcm", "cell": {"a": 5.841, "c": 10.804}, "sites": [["K", "2b", 0, 0, 0.25], ["Ta", "2c", 0.5, 0.5, 0], ["Cl", "4i", 0.2115, 0.2115, 0], ["F", "8o", 0.3351, 0.3351, 0.3745]]}}, "notes_on_the_results": {"notes": ["No moments survive from a start with parallel spins.", "The band gap is indirect, from M to X. The least direct gap lies at M."]}, "run_times": {"relaxation_and_ground_state": ["The learned potential PET-MAD, first guess at the structure, which DFT may not use (16 atoms): 11 s on 4 vCPUs (AMD EPYC).", "r²SCAN single point, 3 runs (16 atoms): from 10 s (16 k-points) to 16 s (128 k-points) on 4 vCPUs (Intel Xeon), summing to 39 s.", "r²SCAN relaxation (16 atoms, 36 k-points, 5 steps): 15 s on 4 vCPUs (Intel Xeon).", "r²SCAN single point with band energies (16 atoms, 36 k-points, bands at 42 k-points): 8 s on 16 vCPUs (Intel Xeon).", "r²SCAN single point with band energies (16 atoms, 36 k-points, bands at 31 k-points): 22 s on 4 vCPUs (Intel Xeon).", "r²SCAN+SOC single point with band energies, 2 runs (16 atoms, 16 k-points): 10 s (with a search for the band edges over many further k-points) and 11 s (bands at 11 k-points) on 16 vCPUs (Intel Xeon).", "Together these used 14 vCPU-minutes."]}}